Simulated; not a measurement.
{"formula": "AgCu2PS4", "space_group": "Pmn2_1", "property": "point defect", "of": {"defect": "Ag on Cu's site"}, "method": {"name": "HSE06 supercell at one k-point, with the atoms held where r²SCAN left them after a search in PBEsol, and corrected for its size", "program": "VASP 6.6.1, with our DFT code for the band gap and the permittivities, and pydefect 0.10.1 for the correction", "known_error": "This sort of defect wasn't checked systematically, but donors' levels deeper than 0.1 eV were 0.3 eV from measured ones on average, and anion vacancies' 0.5 eV."}, "notes": ["Charges from +2 to −2 were calculated, in a supercell of 64 atoms whose images lie 11.6 Å apart. There, at one mean-value k-point, away from Γ, VASP relaxed 14 defect structures with PBEsol, and then, with r²SCAN, the best at each charge that the defect held. A relaxation stops, often at its first step in the second functional, once it is predicted to gain under 4 meV more in the first or 8 meV in the second, and that gain is counted. One that runs out of steps may have up to 50 meV left. The size correction (after Kumagai and Oba) uses a static permittivity of 9.3 to 9.8 by axis.", "Where Ag has a partly filled d or f shell, its levels are less sure, since its structures and spins are r²SCAN's, and a hybrid too can misplace such a shell.", "An electron that might trap itself beside it wasn't sought. Only the nearest neighbours are listed, so longer bonds may be left out.", "The remaining notes are on the crystal's structure and ground state.", "r²SCAN puts Cu's and Ag's filled d levels too high, so such a compound's gap is typically 0.6 to 1.1 eV too narrow, and can close."], "caution": "Some of these results are doubtful; see the notes after them.", "values": {"host_band_gap_eV": 2.42, "stable_charges": null, "transition_levels": [{"charges": "0/-2", "above_valence_band_eV": null, "below_conduction_band_eV": null}]}, "structure": {"cell": {"a": 7.634, "b": 6.267, "c": 6.176}, "sites": [["Ag", "2a", 0, 0.1481, 0], ["Cu", "4b", 0.2486, 0.3189, 0.501], ["P", "2a", 0, 0.813, 0.5087], ["S", "2a", 0, 0.1344, 0.5936], ["S", "2a", 0, 0.7789, 0.1741], ["S", "4b", 0.2204, 0.6624, 0.6334]], "relaxed_in": "r²SCAN", "starting_structure": "a calculated one from the Materials Project"}, "ground_state": {"method": "r²SCAN", "program": "our DFT code", "energy_above_hull_meV_per_atom": 0, "magnetic_order": "none"}, "notes_on_the_results": {"notes": ["VASP then ran HSE06 on two of the defect's structures and on the perfect cell, with the atoms held. Those are the states that were stable in r²SCAN or might become so, and the hybrid hasn't tested any other charge. The valence-band top is the perfect cell's highest level, moved by r²SCAN's step from its k-point to the true top, and the gap of 2.4 eV is HSE06's by our DFT code.", "The study in r²SCAN has these doubts. At a charge of −2, but for the move of the conduction-band bottom to HSE06's, electrons are bound hardly more deeply than in the perfect crystal, if at all, and may lie on the host. So that charge isn't counted. Whether a charge more negative than 0 is stable isn't known, since that turns on an energy that this method can't give. The hybrid ran only on its structures, so a level beside a charge of −2 isn't settled here either.", "As the Fermi level rises through the gap, the defect's charge seems to go from 0 to −2. (0/−2) isn't settled: at a charge of −1, no state was found that holds its hole, but with a calculated band mass of 0.77 free-electron masses that would be bound too tightly for a hydrogen-like model. Whatever that state's energy, the charges 0 and −2 cross 2.38 eV above the valence-band top and 0.04 eV below the conduction-band bottom. The charge of 0 may not be stable at all, since the state at a charge of −1 may lie lower. No positive state was found to be stable in the gap.", "Counting from the valence-band top, the study from r²SCAN's energies, in the same gap, has (0/−2) unsettled at 2.25 eV. Not all of that study's levels are settled.", "At a charge of 0, it has 4 S at 2.47 to 2.55 Å, where Cu had 4 S at 2.28 to 2.31 Å. At a charge of −2, it has 4 S at 2.48 to 2.56 Å, where Cu had 4 S at 2.28 to 2.31 Å.", "HSE06 often makes so wide a gap too narrow, by a few tenths of an eV or, in the widest, by over 2 eV, so levels may lie further from one edge or both than is given, and one just inside the true gap may be missed."]}, "run_times": {"this_property": ["Our DFT code, r²SCAN single point (16 atoms, 36 k-points): 14 s on 4 vCPUs (AMD EPYC).", "Our DFT code, HSE06 single point with band energies (16 atoms, 36 k-points, bands at 4 k-points): 96 s on 16 vCPUs (AMD EPYC).", "Our DFT code, r²SCAN single point with band energies (16 atoms, 64 k-points, bands at 4 k-points): 18 s on 4 vCPUs (AMD EPYC).", "Our DFT code, r²SCAN DFPT Γ-point phonons, permittivity and Born charges with their ground state (16 atoms, 54 k-points, 54-point k-mesh for the density and further k-points of its own for the field's response): 81 s on 16 vCPUs (AMD EPYC).", "pydefect, finite-size charge corrections, 15 runs: 2 to 3 s each on 4 vCPUs, summing to 32 s.", "Its runs, timed or not, include those on the perfect crystal, and the semilocal search for the defect's structures."]}}